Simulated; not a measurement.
{"formula": "Tl3Bi2InS6", "space_group": "C2/m", "property": "refractive index and optical absorption", "method": {"name": "r²SCAN+rVV10 by independent particles, moved to HSE06's gap, without excitons, local fields, phonons or spin–orbit coupling", "program": "dft", "known_error": "In our tests on 54 crystals with direct gaps over 1.2 eV, it missed the refractive index measured below the gap by 3% on average, while Abbe numbers were about a quarter too high, and absorption near the edge was often only half the measured."}, "notes": ["If p, d or f levels of Tl and Bi form a band edge, spin–orbit coupling mixes them, which can brighten a weak or forbidden transition, though not one that parity forbids, and can shrink the spread between polarisations.", "The onsets share the error of HSE06's gap. In our tests on 56 compounds of Tl, Pb or Bi, HSE06 without spin–orbit coupling missed the measured gap by 0.5 eV on average, and was usually too wide.", "Coordinates of k are in the reciprocal axes of the conventional cell.", "The remaining notes are on the crystal's structure and ground state.", "The ground state's two gaps alone don't show whether spin–orbit coupling has inverted the bands.", "Without spin–orbit coupling, the gap in r²SCAN+rVV10 of a compound of Pb, Bi or Po can be far wider than the real one, as it is in PbTe and Bi₂Te₃.", "With spin–orbit coupling a gap in r²SCAN+rVV10 is usually too narrow, unless the bands are inverted, so it needn't be nearer the real one than the gap without."], "caution": "Some of these results are doubtful; see the notes after them.", "structure": {"cell": {"a": 6.971, "b": 12.025, "c": 7.738, "beta": 107.4}, "sites": [["Tl", "2a", 0, 0, 0], ["Tl", "4g", 0, 0.3295, 0], ["Bi", "4h", 0, 0.1664, 0.5], ["In", "2d", 0, 0.5, 0.5], ["S", "4i", 0.2551, 0, 0.7111], ["S", "8j", 0.2244, 0.3427, 0.7031]], "relaxed_in": "r²SCAN+rVV10", "starting_structure": "a calculated one from the Alexandria database"}, "values": {"refractive_index_at_long_wavelengths": 3.34, "electronic_permittivity": 11.2, "refractive_index_at_589_nm": 4.13, "refractive_index_at_589_nm_by_polarisation": {"along b": 4.03, "along a": 4.03, "perpendicular to the ab plane": 4.32}, "birefringence_at_long_wavelengths": 0.118, "birefringence_at_589_nm": 0.287, "abbe_number": null, "onset_of_direct_absorption_at_1_per_μm_eV": 1.75, "onset_above_band_gap_eV": 0.31, "onset_of_direct_absorption_at_10_per_μm_eV": 2.31, "direct_absorption_at_589_nm_per_μm": 5.3, "efficiency_of_an_ideal_solar_cell_0.5_μm_thick_by_direct_absorption_percent": 22.0}, "ground_state": {"method": "r²SCAN+rVV10", "program": "dft", "energy_above_hull_meV_per_atom": 7, "magnetic_order": "none"}, "notes_on_the_results": {"notes": ["Every transition is moved up by 0.29 eV, which makes the least direct gap 1.64 eV, as in HSE06. The band gap in HSE06 is 1.44 eV, and without phonons nothing is absorbed between the two.", "The transition across r²SCAN+rVV10's least direct gap, at the zone-boundary point k = (0, 1, 0), is weak: its Kane energy 2|p|²/m is 0.76 eV, as a mean over polarisations. The first transition at that point whose mean Kane energy is 1 eV or more lies 1.09 eV higher.", "Some polarisation reaches 1 per μm at 1.69 eV, and at 1.95 eV all of them do, a spread of 0.25 eV. The first polarisation lies at 3° from a and the last perpendicular to the ab plane, 85° apart.", "Up to 9 eV, the mean ε₂, smoothed by 0.1 eV, has a peak of 23 at 3.8 eV.", "Light of 589 nm lies above the direct gap, so the index there is the real part of a complex one, which we haven't tested and which can change fast with the wavelength. The mean index rises by 0.4672 from 656 to 486 nm, for an Abbe number of 6.7, which doesn't count, since the crystal absorbs at or near those wavelengths.", "Sunlight (AM1.5G) offers 31.2 mA/cm² above the band gap of 1.44 eV, of which a film 500 nm thick on a mirror, with no reflection at its front, absorbs 21.0 by direct transitions. With only the radiative loss of a perfect absorber with that gap, a film's efficiency would be 22.0%.", "Spin–orbit coupling, which is left out, narrows the least direct gap by 0.37 eV, and may move the onsets by as much. The absorption at 589 nm could then be much stronger. A solar cell's efficiency could be far from this one."]}, "run_times": {"this_property": ["HSE06 single point with band energies (12 atoms, 48 k-points, bands at 4 k-points): 17 s on 16 vCPUs (AMD EPYC).", "r²SCAN+rVV10 single point with independent-particle optics (12 atoms, 63 k-points, 116 bands, k·p interpolation between the k-points): 95 s on 4 vCPUs (Intel Xeon).", "r²SCAN+rVV10 single point with independent-particle optics (12 atoms, 63 k-points, 1 k-point for the optics, 19 empty bands): 42 s on 4 vCPUs (Intel Xeon).", "Together these used 14 vCPU-minutes."]}}